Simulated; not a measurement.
{"formula": "Y2Co2Zn", "space_group": "C2/c", "property": "altermagnetism and spin splitting", "method": {"name": "r²SCAN", "program": "The DFT code and BoltzTraP2 26.3.1", "known_error": "Its classing of a given order agreed with a second analysis for all 137 antiferromagnets in our tests, and r²SCAN overstated the largest splitting by 40% in the one metal that we set against photoemission (Yang et al., arXiv:2405.12575)."}, "notes": ["The remaining notes are on the crystal's structure and ground state.", "r²SCAN puts the magnetic metals Cr, Fe and Co too low in energy beside many of their compounds, so one that has been made can seem unstable, most of all where that element is among its competing phases.", "r²SCAN can give a metal moments that are too large, or that the real one lacks, and can choose the wrong order."], "structure": {"cell": {"a": 9.495, "b": 5.38, "c": 7.509, "beta": 103.94}, "sites": [["Y", "8f", 0.1461, 0.1476, 0.1453], ["Co", "8f", 0.1478, 0.3481, 0.5056], ["Zn", "4e", 0, 0.628, 0.25]], "relaxed_in": "r²SCAN", "starting_structure": "a calculated one from the Alexandria database"}, "values": {"is_altermagnet": true, "largest_spin_moment_within_a_sphere_μB": 1.12, "wave_type": "d", "mean_splitting_in_the_top_1_eV_of_filled_states_eV": 0.068, "mean_splitting_in_the_bottom_1_eV_of_empty_states_eV": 0.11, "largest_splitting_in_those_filled_states_eV": 0.469, "largest_spin_polarisation_of_a_current_percent": 16, "is_clearly_below_other_sorts_of_order": false, "best_other_order_less_best_altermagnet_meV_per_magnetic_atom": 1.3}, "ground_state": {"method": "r²SCAN", "program": "dft", "energy_above_hull_meV_per_atom": 86, "magnetic_order": "antiferromagnetic"}, "notes_on_the_results": {"notes": ["In the calculated order, spins are parallel out to 3.23 Å, and opposed in all of the Co–Co pairs at 4.09 Å and in all at 4.17 Å. The real crystal's pattern can be another.", "It is an altermagnet, of d-wave type. No translation or inversion takes one spin's atoms to the other's, but a twofold rotation does. So the two spins' bands are split, with a sign that changes across two surfaces through Γ. Of the orders that were searched, the best that isn't an altermagnet lies within 4 meV per Co of it, which is too close to rank. An order that alternates from cell to cell is no altermagnet. For each of the 5 distinct ways to double the cell, the one that is most like this order was also run, with no atom moved from this order's own relaxed structure. The lowest of those, which alternates across the (100) planes, lies within 4 meV per Co of it, which is too close to rank. The energy that is given for the best other order counts the lowest of the doubled cells too.", "The splittings leave out spin–orbit coupling, and are between each band and the same band of the other spin at its k-point. A mean splitting is over a mesh of 1,009 k-points that is skewed to keep off the planes where symmetry allows no splitting. The largest splitting found in the top 1 eV of the filled states is 0.47 eV, between −0.01 and +0.46 eV from the Fermi level, at a point near k = (0.24, 0.32, −0.15). Bands are paired in order of energy, which understates a splitting where they cross. By BoltzTraP2, at 300 K and with one relaxation time for both spins, a current is polarised by up to 16%, one way roughly along [1 3 −1] and the other way roughly along [1 −3 −1]. Here k is in the reciprocal axes of the conventional cell.", "The remaining notes are on the crystal's structure and ground state.", "Another structure of this formula, one from Alexandria in space group Immm, lies 31 meV per atom below the crystal."]}, "run_times": {"this_property": ["r²SCAN single point with band energies (10 atoms, 480 k-points, bands at 504 k-points, spin-polarised): 70 s on 16 vCPUs (AMD EPYC).", "BoltzTraP2, band interpolation and Boltzmann transport for one spin (10 atoms, 9 bands, 580 irreducible k-points): 3 s on 16 vCPUs (AMD EPYC).", "r²SCAN single point, 6 runs (spin-polarised): from 23 s (10 atoms, 240 k-points) to 64 s (20 atoms, 120 k-points) on 16 vCPUs (AMD EPYC), summing to 3.9 min.", "Together these used 82 vCPU-minutes."]}}